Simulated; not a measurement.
{"formula": "RbBe2AlF8", "space_group": "R-3m", "property": "orbital make-up of the electronic states", "method": {"name": "r²SCAN, with Löwdin's projections of the states", "program": "our DFT code", "known_error": "In our tests on 61 crystals, our DFT code and VASP agreed within 0.05 eV on a centre and 1 point on a share nine times in ten, but another choice of orbitals often changes a share by 10 to 60% of itself, and typically moves a centre by 0.1 eV, or by 0.3 for an early metal's d and 0.7 for a metal's p."}, "notes": ["Our DFT code projects the states on free atoms' orbitals, made orthogonal by Löwdin's method, and our own script averages over energy, so counts and shares are approximate.", "A shell's centre is the mean energy of the middle 80% of its filled states, over all its element's atoms, and its marks are the means around their 10% and 90% points. Its count includes its share of the bonds, so a formally empty shell has one too.", "What a shell has below the lowest energy that is counted, as in the 2s bands of N, O and F, is left out, so its count can be short.", "Energies are from the valence-band top, and states are counted down to −12 eV, or −17 for Rb 4p. A shell may have gaps between its marks, so its centre is a mean and needn't be a level. Weight in a distant band can pull a mark far out, and the centre too.", "The shares of the highest filled and the lowest empty state are means over any states that are degenerate with them. Those within 0.3 eV can differ, since a flatter band nearby can outweigh that state.", "These states are calculated without spin–orbit coupling, which would split Rb 4p.", "The remaining notes are on the crystal's structure and ground state.", "The gap of a halide in r²SCAN is typically 25 to 35% too narrow, by our tests."], "caution": "Some of these results are doubtful; see the notes after them.", "structure": {"cell": {"a": 5.03, "c": 23.378}, "sites": [["Rb", "3a", 0, 0, 0], ["Be", "6c", 0, 0, 0.2365], ["Al", "3b", 0, 0, 0.5], ["F", "6c", 0, 0, 0.2999], ["F", "18h", 0.1667, 0.8333, 0.2118]], "relaxed_in": "r²SCAN", "starting_structure": "a calculated one from the Alexandria database"}, "values": {"filled_shells": {"Rb 4p": {"electrons_per_atom": 6.0, "centre_eV": -6.61, "lower_mark_eV": -6.8, "upper_mark_eV": -6.5}, "Al 3p": {"electrons_per_atom": 0.5, "centre_eV": -4.38, "lower_mark_eV": -5.3, "upper_mark_eV": -2.1}, "F 2p": {"electrons_per_atom": 5.7, "centre_eV": -2.17, "lower_mark_eV": -4.9, "upper_mark_eV": -0.3}}, "shares_within_0.3_eV_of_the_valence_band_top_percent": {"F 2p": 97, "the rest": 3}, "shares_within_0.3_eV_of_the_conduction_band_bottom_percent": {"Al 3p": 1, "F 2p": 1, "the rest": 98}, "shares_of_the_highest_filled_state_percent": {"F 2p": 98, "the rest": 2}, "shares_of_the_lowest_empty_state_percent": {"the rest": 100}}, "ground_state": {"method": "r²SCAN", "program": "our DFT code", "energy_above_hull_meV_per_atom": 23, "magnetic_order": "none"}, "notes_on_the_results": {"notes": ["The highest energy at which Rb 4p holds most of the states is −6.53 eV, with no empty range between that and the next filled states.", "The rest of the states lies in shells that aren't named, such as most elements' outer s, or in no orbital, as between the atoms. At the conduction-band bottom it is so large that the named shells are a poor description. Most metals' empty p shells aren't projected on, so their neighbours' counts and shares take in part of that weight."]}, "run_times": {"this_property": ["Our DFT code, r²SCAN single point with density of states (12 atoms, 6×6×6 k-mesh, 13×13×13 k-mesh for the density of states): 17 s on 16 vCPUs (Intel Xeon)."]}}